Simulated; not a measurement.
{"property": "capture of carriers at a defect's level", "host": "monoclinic HfO₂", "formula": "HfO2", "space_group": "P2_1/c", "defect": "La on a site of Hf next to Y on a site of Hf", "symbol": "La_Hf–Y_Hf", "level": "(0/-1)", "method": "Every value is calculated by DFT, and not measured, in our plane-wave PAW DFT code. Each is under its method's name: the screened hybrid HSE06; DD-r²SCAN, which is r²SCAN with a share of 1/ε∞ = 0.22 of unscreened exact exchange; the middle-range hybrid HISS; or plain r²SCAN, whose gap is too narrow. The cell has 144 sites, on r²SCAN's lattice, with one mean-value k-point and smooth cutoffs centred on 510 eV (HSE06 and HISS) and 540 eV (DD-r²SCAN and r²SCAN). Each charge's start came from a search of many sites, shapes and spins in r²SCAN and HSE06, on an earlier build. HSE06 relaxed those starts. To find two states that a downhill path joins, one charge's structure is then given the other charge and relaxed. Each method relaxed both states at those spins, and followed each along the line through the minima, with closed shells kept unpolarised. Lower electronic states were searched for at both minima's structures, and not at the other points. The points take a looser SCF tolerance than the default, which moved a test's energy by under 0.2 meV. Where the carrier leaves its orbital on the defect, the difference of the two curves is extended as a straight line. Levels have Kumagai and Oba's correction (Phys. Rev. B 89, 195205), and count from that method's own band edges. The ions beyond the cell are added, as a second vibration that a point charge displaces, to the relaxation energies, Huang–Rhys factors, light, barriers and cross-sections. Cross-sections follow Alkauskas, Yan and Van de Walle (Phys. Rev. B 90, 075202), on each method's anharmonic curves. All take HSE06's electron–phonon coupling with the bands within 26 meV of the edge, uncorrected for the cell's charge, and a point charge's Sommerfeld factor at HSE06's harmonic mean mass. That analysis is by our own code. There is no spin–orbit coupling, dispersion term, vibrational entropy or narrowing of the gap by vibrations.", "lab_check": {"result": "This kind missed most of the marks that were set before it was compared with measurements. Only its levels passed. The figures are HSE06's, mostly for Si, Ge and GaN, and no gate oxide or silicon nitride was checked.", "levels": "Passed in HSE06 and DD-r²SCAN, and missed in the other two. 55 of 57 were found, and missed by 0.13 eV on average (10% of the gap), and by up to 0.67. DD-r²SCAN's missed by 0.13, HISS's by 0.18 and r²SCAN's by 0.28. Differences within a host missed by 0.14 eV, which is 90% of their mean size, though those over 0.2 eV had the right sign in 93% of pairs. The only three in oxides (Ga₂O₃ and ZnO) were all about 0.4 eV too shallow (34 to 71% of their depth). HSE06's gaps of GaN and AlN are 8% too narrow, and the other hybrids' 5 to 16% too wide. Oxides' gaps may be further off.", "relaxation_energies": "Missed. 20 were too large by 0.17 eV on average (53% of the measured mean), as an offset and not a factor, and the other hybrids' were larger still. In GaN about 0.07 eV of that comes from how the measured ones are defined. Changes within a host were good to 28%, and those over 0.1 eV had the right sign in 96% of pairs. Ten phonon energies were 37% too low, largely as they leave out the ions beyond the cell.", "light": "Missed. All 16 energies were too low, by 0.45 eV on average (17%; DD-r²SCAN's missed by 12% and HISS's by 11%) and by up to 1.3 in ZnO, though changes over 0.2 eV within a host all had the right sign. Ten widths in GaN were within 11% on average, but their order was unreliable.", "cross_sections": "Missed badly. 30 of 44 got a value. The 16 that release under three times their relaxation energy were off by a median factor of 10, and by up to 10⁵. The other 14 were off by a median factor of about 6,000, and by up to 10¹⁰ or more, nearly all too low, as were all 7 at attractive centres.", "barriers": "Missed. The cross-sections' own had a value for only 11, which missed by 0.02 eV on average, or as much as their size. Of the 16 classical barriers on the curves, 8 were under 0.1 eV, and the rest were 0.12 to 2.3 eV. So a high barrier or a small cross-section here doesn't show that the real capture is slow."}, "known_error": "A random sample, of 69 levels of 25 defects, was repeated in HSE06 in a cell about twice as large, at one k-point. In gaps over 2 eV the levels moved by 0.3% of the gap on average, the relaxation energies by 1.5% of their mean and the barriers by 5% of theirs. In narrower gaps those were 1.3%, 7% and 27%, the last mostly in a few cases. Cross-sections typically moved under twofold, but at worst by over 10⁵ (in Ge). By the later, fuller set of those repeats, about one in nine distances between the minima, and one in seven Huang–Rhys factors, moved by 10% or more. Searching 26 crossings in all coordinates changed their barriers by about 20% of their mean, and lowered 5 by over 0.1 eV. In a small cell, VASP's HSE06 repeated 172 sums of the two relaxation energies to 0.3% of their mean in the wider gaps, and to 0.5% in the narrower. In one more it ended in another electronic state, and was 55% higher. A barrier that rests on an extended curve is rough. Searching 61 defects again, with three times the random moves, found a lower state at 7 of their 183 stable charges (4%).", "definitions": "Q is the mass-weighted distance along the straight line from the higher charge's minimum (x = 0) to the lower's (x = 1). A charge's relaxation energy is its energy at the other's structure above its own minimum. Its phonon energy is from the cell's curvature along Q about that minimum, and its Huang–Rhys factor counts the phonons in its relaxation. A barrier on the curves is the least classical energy at which the two states meet, with the carrier at its band's edge. Tunnelling or a crossing off the line can make a real activation energy far lower, and a repulsive centre's field adds to it. Marcus's is (released − λ)²/4λ, for the mean relaxation energy λ, where the two are within twofold. A capture is inverted if it releases more than the final charge's relaxation energy. Light's energies are vertical ones, between the level and that band's edge. They're given where they lie in the gap and both charges keep the carrier on the defect, and don't show that it glows. A width is at half height, for a Gaussian. It takes one vibration along the line for all those in the cell, and so is narrower than they would give wherever soft and stiff ones both take part. A cross-section is for direct capture by many phonons alone, into one final structure, and is the coefficient over √(3kT/m), with the density-of-states mass. It leaves out capture through excited or hydrogen-like states, other vibrations, Auger capture and light, so a real one can be far larger. The carrier is taken to be in its band, though many oxides trap holes by themselves. A host's atom between the sites, with an empty site beside it, has sometimes just swung aside by about 1 Å, with its bonds whole. A small v is a vacancy.", "notes_with_values_in_HSE06_unless_they_name_another_method": ["In this host HSE06 traps a hole with no defect, about 0.11 eV from its band's edge. So a defect binds one only by as much as its level is deeper than that.", "Some of these results are doubtful; see the notes after them."], "band_gap_eV": {"HSE06": 5.72, "DD-r²SCAN": 6.58, "HISS": 6.58, "r²SCAN": 4.59}, "level_above_valence_band_eV": {"HSE06": 1.45, "DD-r²SCAN": 1.62, "HISS": 1.93, "r²SCAN": 0.38}, "distance_between_the_minima_u½Å": {"HSE06": 6.78, "DD-r²SCAN": 6.78, "HISS": 6.74, "r²SCAN": 6.74}, "longest_move_of_an_atom_Å": {"HSE06": 1.07, "DD-r²SCAN": 1.07, "HISS": 1.06, "r²SCAN": 1.09}, "part_of_each_relaxation_energy_from_ions_beyond_the_cell_eV": 0.28, "states": [{"charge": 0, "net_spin_μB": 0, "structure_in_HSE06": "One O lies between the sites, with 1 O at 1.45 Å, 1 Hf at 2.18 Å and 1 Y at 2.23 Å. One La lies on a 7-fold site of Hf, with 7 O at 2.24 to 2.45 Å. One Y lies on a 7-fold site of Hf, with 7 O at 2.12 to 2.36 Å. A 3-fold site of O is empty, 1.05 Å from the O, 3.52 Å from the La and 2.21 Å from the Y.", "relaxation_is_a_rough_one_from_an_extended_curve_in": "HSE06, HISS and r²SCAN", "relaxation_energy_eV": {"HSE06": 2.56, "DD-r²SCAN": 2.52, "HISS": 3.44, "r²SCAN": 1.76}, "phonon_energy_meV": {"HSE06": 79, "DD-r²SCAN": 79, "HISS": 86, "r²SCAN": 70}, "Huang_Rhys_factor": {"HSE06": 32.0, "DD-r²SCAN": 32.0, "HISS": 40.0, "r²SCAN": 25.0}}, {"charge": -1, "net_spin_μB": 1, "structure_in_HSE06": "One La lies on a 7-fold site of Hf, with 7 O at 2.24 to 2.44 Å. One Y lies on a 7-fold site of Hf, with 7 O at 2.12 to 2.44 Å. Those two atoms are 3.47 Å apart.", "relaxation_energy_eV": {"HSE06": 4.23, "DD-r²SCAN": 4.54, "HISS": 4.68, "r²SCAN": 4.13}, "phonon_energy_meV": {"HSE06": 41, "DD-r²SCAN": 41, "HISS": 42, "r²SCAN": 40}, "Huang_Rhys_factor": {"HSE06": 100.0, "DD-r²SCAN": 110.0, "HISS": 110.0, "r²SCAN": 100.0}}], "electron_capture": {"reaction": "La_Hf–Y_Hf(0) + e⁻ → La_Hf–Y_Hf(-1)", "centre": "neutral", "energy_released_eV": {"HSE06": 4.27, "DD-r²SCAN": 4.96, "HISS": 4.65, "r²SCAN": 4.2}, "barrier_rests_on_an_extended_curve_in": "HSE06, DD-r²SCAN, HISS and r²SCAN", "barrier_on_the_curves_eV": {"HSE06": 0.0, "DD-r²SCAN": 0.01, "HISS": 0.01, "r²SCAN": 0.0}, "Marcus's_barrier_eV": {"HSE06": 0.06, "DD-r²SCAN": 0.15, "HISS": 0.02}, "emitted_light_eV": {"DD-r²SCAN": 0.42, "r²SCAN": 0.07}, "no_cross_section": "No usable electron–phonon coupling was obtained."}, "hole_capture": {"reaction": "La_Hf–Y_Hf(-1) + h⁺ → La_Hf–Y_Hf(0)", "centre": "attractive", "energy_released_eV": {"HSE06": 1.45, "DD-r²SCAN": 1.62, "HISS": 1.93, "r²SCAN": 0.38}, "barrier_rests_on_an_extended_curve_in": "r²SCAN", "Marcus's_barrier_eV": {"HSE06": 0.28, "DD-r²SCAN": 0.26, "HISS": 0.28}, "absorbed_light_that_frees_the_carrier_eV": {"HSE06": 5.68, "DD-r²SCAN": 6.16, "r²SCAN": 4.51}, "doubts_on_the_cross_section": "The coupling was taken at a minimum beyond the stretch over which the curves follow one orbital, so it may be another orbital's. An attractive centre often captures much faster through its hydrogen-like states.", "direct_multiphonon_cross_section_at_300_K_cm²": {"HSE06": "under 1e-24", "DD-r²SCAN": "under 1e-24", "HISS": "under 1e-24", "r²SCAN": "under 1e-24"}, "in_HSE06": {"coupling_eV_per_u½Å": 0.045, "coupling_taken_at": "La_Hf–Y_Hf(0)", "Sommerfeld_factor_at_300_K": 15.0}}, "agreement_between_methods": {"the_level_lies": {"in the gap's lower half": "HSE06, DD-r²SCAN, HISS and r²SCAN"}, "the_lower_barrier_on_the_curves_is": {"the electron's": "HSE06, DD-r²SCAN, HISS and r²SCAN"}, "the_electron's_capture_is": {"inverted": "HSE06, DD-r²SCAN and r²SCAN", "not inverted": "HISS"}, "the_hole's_capture_is": {"not inverted": "HSE06, DD-r²SCAN, HISS and r²SCAN"}, "range_of_λ_among_the_hybrids_as_percent_of_its_mean": 18}, "atoms_in_HSE06": {"orbital_that_takes_the_carrier": "By Löwdin's projections at x = 0.44 and one k-point, which can make like atoms differ, it has 42% on O2 (mostly p) and 34% on O1 (mostly p), and 4% on the half of the atoms that is furthest from the defect.", "bonds_and_near_distances_that_change_most_Å_from_0_to_-1": ["O1–O2 1.446 → 2.875", "Hf2–O1 3.259 → 2.106", "O1–Hf3 2.917 → 3.901", "O1–Hf1 2.182 → 1.982", "O12–Hf1 2.123 → 2.256", "O5–Y1 2.228 → 2.353"], "columns": "atom | place at x = 0, in Å from the defect's middle | move to x = 1, in Å | moments at x = 0 and 1, in μB | Bader charges likewise", "nearest_atoms": ["La1 | 2.23 1.12 0.18 | 0.02 0.00 -0.01 | 0.00 0.01 | 2.18 2.18", "Y1 | 0.03 -1.58 -0.18 | -0.08 0.13 0.06 | 0.00 0.01 | 2.24 2.26", "O1 | -1.13 0.29 -0.52 | -0.04 -0.02 1.07 | 0.00 0.01 | -0.75 -1.36", "O2 | -1.09 -0.32 -1.83 | 0.17 -0.22 -0.37 | 0.00 0.75 | -0.76 -0.86", "O3 | -1.89 -2.43 -0.50 | 0.04 -0.06 -0.06 | 0.00 0.01 | -1.38 -1.37", "Hf1 | -2.96 1.28 0.13 | 0.09 -0.03 0.13 | 0.00 0.00 | 2.76 2.75", "O4 | 0.78 -2.97 1.31 | -0.04 0.01 -0.01 | 0.00 0.00 | -1.41 -1.41", "O5 | 1.20 -3.02 -1.41 | -0.03 0.02 0.00 | 0.00 0.00 | -1.41 -1.41", "O6 | 4.20 0.12 0.59 | 0.02 0.03 0.00 | 0.00 0.00 | -1.35 -1.35", "O7 | 1.43 -0.37 -1.46 | -0.05 0.01 -0.01 | 0.00 0.07 | -1.41 -1.37", "O8 | 0.86 -0.38 1.56 | 0.20 -0.02 0.03 | 0.00 0.00 | -1.41 -1.40", "O9 | 3.44 2.92 -0.51 | 0.00 0.02 0.00 | 0.00 0.00 | -1.34 -1.34", "Hf2 | -0.36 0.90 2.59 | -0.07 -0.07 -0.15 | 0.00 0.00 | 2.73 2.77", "O10 | -2.11 1.76 2.00 | -0.09 0.11 0.19 | 0.00 0.00 | -1.37 -1.36", "Hf3 | 0.50 0.89 -2.87 | 0.02 0.00 -0.05 | 0.00 0.00 | 2.77 2.75", "O11 | -1.24 1.98 -3.13 | -0.05 -0.13 0.06 | 0.00 0.06 | -1.35 -1.34", "O12 | -4.02 2.29 -1.40 | 0.01 -0.01 0.02 | 0.00 0.00 | -1.40 -1.41", "O13 | -0.37 0.03 -4.55 | 0.11 0.16 -0.20 | 0.00 0.00 | -1.37 -1.36"]}, "curves_in_HSE06": {"columns": "x | Q in u½Å | the cell's energy in eV above its own minimum, of La_Hf–Y_Hf(0) | of La_Hf–Y_Hf(-1). Brackets mark a point that the curve leaves out, as one charge's electrons are changing their state there or before it, and a dash one that wasn't obtained.", "points": ["-0.23 | -1.55 | 2.658 | –", "-0.18 | -1.23 | 1.449 | –", "-0.13 | -0.87 | 0.631 | (5.070)", "-0.09 | -0.59 | 0.260 | (4.661)", "0.00 | 0.00 | 0.000 | (3.947)", "0.11 | 0.75 | 0.263 | 2.804", "0.22 | 1.51 | 0.814 | 1.823", "0.33 | 2.26 | 1.417 | 1.218", "0.44 | 3.01 | 1.927 | 0.869", "0.56 | 3.77 | 2.243 | 0.656", "0.67 | 4.52 | 2.319 | 0.489", "0.78 | 5.27 | (2.244) | 0.299", "0.89 | 6.03 | (2.127) | 0.092", "1.00 | 6.78 | (2.082) | 0.000", "1.14 | 7.75 | (2.318) | 0.219", "1.23 | 8.34 | (2.741) | 0.643", "1.32 | 8.96 | (3.548) | 1.453", "1.41 | 9.53 | (4.752) | 2.660"]}, "host_crystal": {"primitive_cell_Å": ["5.1136 0.0000 -0.0068", "0.0000 5.1816 0.0000", "-0.8647 0.0000 5.2237"], "supercell_matrix": [[-1, 2, -1], [1, 2, 1], [2, -1, -1]], "nearest_image_Å": 12.4, "means_over_directions_in_r²SCAN": {"optical_permittivity": 4.55, "static_permittivity": 17.6, "mean_longitudinal_optical_phonon_meV": 83}, "masses_of_one_band_and_valley_in_HSE06": {"electron": {"density_of_states": 1.6, "harmonic_mean": 1.3}, "hole": {"density_of_states": 3.1, "harmonic_mean": 2.7}}}, "notes_on_the_results": {"notes_with_values_in_HSE06_unless_they_name_another_method": ["At the other charge's structure La_Hf–Y_Hf(0) has a lower electronic state than the one whose values are given: by 1.00 eV in DD-r²SCAN (net spin 2 μB).", "This La_Hf–Y_Hf(-1) lies 0.12 eV above the lowest that was found at that charge, and so is metastable. The level between the two charges' lowest states is at 1.33 eV from the valence band's edge.", "La_Hf–Y_Hf(-1) is never the lowest charge (a negative U), by at least 0.15 eV: 0 and -2 are equal at 1.18 eV from the valence band's edge.", "In HSE06, DD-r²SCAN, HISS and r²SCAN the carrier changes its orbital on the defect between the minima. The curves keep to one orbital, so barriers beyond that change are less sure.", "In HSE06 and DD-r²SCAN a curve has a hump between the minima, so the straight line is a poor path, and its barriers, phonon energies and cross-sections may be far off.", "In DD-r²SCAN the relaxation energy of La_Hf–Y_Hf(0) is from a calculated point that the curves leave out, where the carrier has partly spread. The extended curve passes above it, at 2.87 eV, since the spreading lowers that point and the extension can overshoot.", "In HISS and r²SCAN an atom moves by over 0.6 Å, so one straight vibration describes the change only roughly."]}, "run_times": ["HSE06 relaxation and search for lower electronic states in our DFT code, 4 runs (144 atoms): 32 to 73 s each on one H100.", "HSE06 in our DFT code: both charges' relaxations, the points of both curves, and the searches for lower electronic states (144 atoms): 375 s on one H100.", "HSE06 relaxation of the perfect supercell, and band edges in the primitive cell, in our DFT code (144 atoms): 19 s on one H200.", "HSE06 electron–phonon couplings with the band edges in our DFT code (144 atoms): 70 s on one H100.", "DD-r²SCAN in our DFT code: both charges' relaxations, the points of both curves, and the searches for lower electronic states (144 atoms): 500 s on one H100.", "DD-r²SCAN relaxation of the perfect supercell, and band edges in the primitive cell, in our DFT code (144 atoms): 17 s on one H200.", "HISS in our DFT code: both charges' relaxations, the points of both curves, and the searches for lower electronic states (144 atoms): 551 s on one H100.", "HISS relaxation of the perfect supercell, and band edges in the primitive cell, in our DFT code (144 atoms): 49 s on one H200.", "r²SCAN in our DFT code: both charges' relaxations, the points of both curves, and the searches for lower electronic states (144 atoms): 1,773 s on 32 vCPUs (AMD EPYC 9755).", "r²SCAN relaxation of the perfect supercell, and band edges in the primitive cell, in our DFT code (144 atoms): 20 s on 32 vCPUs (AMD EPYC)."]}